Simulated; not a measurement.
{"formula": "Cs2AgSbBr6", "space_group": "Fm-3m", "property": "Mössbauer parameters", "of": {"nucleus": "121Sb"}, "method": {"name": "r²SCAN+rVV10", "program": "dft", "known_error": "In our tests its isomer shifts missed 16 measured ones by 0.5 mm/s on average, and its quadrupole couplings missed 83 measured ones of various elements, three of them Sb's, by 10% in the median."}, "notes": ["The parameters are for atoms at rest. Velocities are for the γ ray of 37.13 keV.", "The isomer shift is against InSb, from the density at the nucleus by a straight line that is fitted to the measured shifts of 16 sites. In our tests that line put InSb itself at +0.47 mm/s, and not at zero. How well it ranks similar crystals hasn't been tested.", "The values leave out spin–orbit coupling.", "The remaining notes are on the crystal's structure and ground state.", "r²SCAN+rVV10 puts Cu's and Ag's filled d levels too high, so such a compound's gap is typically 1 to 2 eV too narrow, and can close."], "structure": {"cell": {"a": 11.132}, "sites": [["Cs", "8c", 0.25, 0.25, 0.25], ["Ag", "4a", 0, 0, 0], ["Sb", "4b", 0.5, 0.5, 0.5], ["Br", "24e", 0.2496, 0, 0]], "relaxed_in": "r²SCAN+rVV10", "starting_structure": "a calculated one from the Materials Project"}, "values": {"sites": {"Sb": {"isomer_shift_mm_per_s": -9.22, "quadrupole_coupling_mm_per_s": 0}}}, "ground_state": {"method": "r²SCAN+rVV10", "program": "dft", "energy_above_hull_meV_per_atom": 0, "magnetic_order": "none"}, "notes_on_the_results": {"notes": ["By Löwdin's projections, Sb's valence shell holds 1.95 s and 2.15 p electrons. These counts move charge from anions to cations, so they compare only between sites with like neighbours, and to about 0.03 electron. In a few test crystals an s electron was worth about −19 mm/s of shift, and a p electron +1."]}, "run_times": {"this_property": ["r²SCAN+rVV10 single point with electric field gradients (10 atoms, 5×5×5 k-mesh): 16 s on 4 vCPUs (Intel Xeon).", "r²SCAN+rVV10 single point (10 atoms, 5×5×5 k-mesh): 19 s on 4 vCPUs (Intel Xeon).", "Together these used 2.3 vCPU-minutes."]}}